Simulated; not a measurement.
{"step": "BBr2* → BBr* + Br*", "face": "Mo(321)", "about": "Part of a network of reactions for the thermal atomic layer deposition of Mo on itself. The slab was cut from the crystal at rev-vdW-DF2's lattice (a = 3.149 Å), and is 8.2 Å thick, with its lowest 45% of atoms held. It has narrow (110) terraces, between close-packed steps. In rev-vdW-DF2's tests of this slab with Cl, CO and an adatom, a finer k-mesh than the energies' moved an energy of adsorption by up to 0.02 eV (0.9%), a wider cell (where the site was the same) by 0.010 eV (0.5%), and more held layers by 0.007 eV (0.4%), where the percentages are of those energies' mean size.", "method": "Plane-wave PAW DFT in our DFT code. rev-vdW-DF2 made the structures and vibrations, from starts that learned potentials proposed, and r²SCAN+rVV10, optB88-vdW and RPBE are single points on those structures. optB88-vdW is close kin to rev-vdW-DF2, so their agreement shows little, and RPBE has no dispersion, so it binds large fragments too weakly. A star marks what is adsorbed. Each fragment is alone in its cell on a clean face, where a film that grows is crowded and rough. Energies are electronic, with no zero-point energy unless they say so. The slab is Mo66, with its lowest 30 atoms held, in a cell of 1.11 nm² by 25 Å, with a dipole correction. Its k-mesh is 2×2 shifted for structures and 3×3 for energies, which are extrapolated from a Gaussian smearing of 0.2 eV. Each energy had a search for lower electronic states. rev-vdW-DF2's also tested for a magnet, and the other methods have spin only where it found one. Wavenumbers are with the slab held still, so by the reduced mass the stretch of a bond to one of its atoms is too low, by up to about half where that atom is much the lighter. Reactants and products are each at their lowest found, and apart, from runs that aren't among those timed here. Atoms count as bonded within 1.22 times the sum of their covalent radii plus 0.1 Å, and hollows of different stacking aren't told apart.", "search": "The learned potential PET-MAD began 18 scans and 40 guesses with the bonds half made, and refined the lowest, which it also tried at 24 other places. Another learned potential climbed from 32 copies of the lowest tops. DFT tried 3 of the lowest paths, and a lower one may exist. Moves between sites and conformers are taken to be faster than the step. One calculator jumped between all these structures, which is the likely cause of any warning on its trajectory's energy.", "known_errors": ["Against 15 barriers of small molecules on Ru, Rh, Ir and NiAl, derived from measurements (three are those of functionals that match molecular beams, one of them RPBE), the mean absolute error was 0.41 eV (46% of the mean size) in rev-vdW-DF2, 0.50 (55%) in r²SCAN+rVV10, 0.35 (39%) in optB88-vdW and 0.16 (18%) in RPBE. On average rev-vdW-DF2 put the 7 from the gas 0.56 eV (77%) too low, the 5 splittings on the surface 0.29 eV (31%) too low and the 3 recombinations 0.28 eV (22%) too high. In rev-vdW-DF2, 29 differences between them of over 0.2 eV (0.87 on average) were 58% off, and 86% had the right sign. So rev-vdW-DF2 missed our pass mark (0.2 eV and 25%, with differences under 50% off and 85% right in sign). RPBE met it. Trends between faces are barely tested. No measured case had a halogen, a precursor or a large ligand, or was on Mo or a silicide.", "A random 162 steps were searched again on PET-MAD alone, about three times as hard and from another seed. In rev-vdW-DF2 its top was over 0.1 eV lower (about 14% of a typical barrier) in 24, and that much higher in 11. Only 10 of the lower ones were converged saddles that lead to the products, and those were at most 0.5 eV lower.", "As a test of the program alone, VASP made r²SCAN+rVV10 single points on the same structures for 1099 steps of smaller fragments without spin. Its barriers differed from our DFT code's by a mean 0.004 eV (0.6% of their mean size), and by at most 0.03."], "outcome": "The top is a saddle that was converged on DFT's forces, with a negative curvature along its mode. DFT relaxations from its two sides gave the structures before and after it. Those could stop at 0.05 eV/Å, so either may be a shelf and no true minimum.", "top_above_the_reactants_eV": {"rev-vdW-DF2": 0.04, "r²SCAN+rVV10": 0.03, "optB88-vdW": 0.04, "RPBE": 0.03, "range": "0.01 eV, of values near zero (0.01 eV without RPBE)"}, "reaction_energy_eV": {"rev-vdW-DF2": -1.94, "r²SCAN+rVV10": -2.11, "optB88-vdW": -1.94, "RPBE": -1.98, "range": "0.17 eV, 9% of their mean size (0.17 eV without RPBE)", "signs": "agree"}, "rates": {"about": "By transition-state theory, at kT/h over the highest in free energy of the top and the two sides, with no tunnelling, diffusion or count of equivalent paths. Where two fragments meet, a constant is per site, and is to be multiplied by both coverages. The adsorbate's atoms vibrate harmonically on a rigid slab, with imaginary modes and those under 50 cm⁻¹ raised to that, which understates the entropy of what is loosely bound.", "°C": [200, 300, 400], "forward": {"rev-vdW-DF2_zero_point_change_to_the_top_eV": -0.01, "rev-vdW-DF2_prefactor_over_the_top_at_300_°C_per_s": "3.3e+12", "log10_rate_constant_per_s": {"rev-vdW-DF2": [12.2, 12.3, 12.3], "r²SCAN+rVV10": [12.3, 12.3, 12.4], "optB88-vdW": [12.2, 12.3, 12.4], "RPBE": [12.3, 12.3, 12.4], "range": [0.1, 0.0, 0.1], "range_without_RPBE": [0.1, 0.0, 0.1]}}, "backward": {"rev-vdW-DF2_zero_point_change_to_the_top_eV": -0.01, "rev-vdW-DF2_prefactor_over_the_top_at_300_°C_per_s": "4.0e+12", "log10_rate_constant_per_s": {"rev-vdW-DF2": [-8.4, -4.7, -2.2], "r²SCAN+rVV10": [-10.2, -6.2, -3.4], "optB88-vdW": [-8.3, -4.7, -2.1], "RPBE": [-8.8, -5.0, -2.4], "range": [1.9, 1.5, 1.3], "range_without_RPBE": [1.9, 1.5, 1.3]}}}, "in_rev-vdW-DF2": {"apart": {"BBr2*": "Br to 1 Mo; B to 3 Mo; Br to 2 Mo", "BBr*": "B to 4 Mo; Br to 1 Mo", "Br*": "Br to 2 Mo"}, "along_the_path": {"before": {"eV_against_the_top_on_the_structures_mesh": -0.04, "parting_Br1–B2_Å": 2.08, "bonded": "Br to 1 Mo; B to 3 Mo; Br to 2 Mo"}, "top": {"eV_against_the_top_on_the_structures_mesh": 0.0, "parting_Br1–B2_Å": 2.35, "bonded": "Br to 1 Mo; B to 3 Mo; Br to 2 Mo"}, "after": {"eV_against_the_top_on_the_structures_mesh": -1.33, "parting_Br1–B2_Å": 3.98, "bonded": "Br to 2 Mo; B to 4 Mo; Br to 1 Mo"}}, "at_the_top": {"bonds_to_the_slab_Å": {"Br1–Mo(s)": [2.6], "B2–Mo(s)": [2.17, 2.29, 2.37], "Br3–Mo(s)": [2.77, 2.91]}, "own_bonds_Å": {"Br1–B2": 2.35, "B2–Br3": 2.04}, "bader_charge_e": -0.95, "bader_charges_e": {"Br1": -0.43, "B2": -0.05, "Br3": -0.48}, "work_function_eV": {"clean": 4.45, "with_it": 4.58}, "d_band_centre_of_the_bonded_atoms_when_clean_eV": -0.18, "largest_move_of_a_slab_atom_Å": 0.11, "wavenumbers_cm-1": "113i 41 58 73 98 154 245 332 573", "structure_Å": "Br1 0.00 0.00 2.62; B2 0.84 -1.70 1.22; Br3 -0.06 -3.46 1.70; Mo(s) 0.53 0.26 0.08; Mo(s) -0.45 -2.14 -0.71; Mo(s) 2.64 -1.66 0.00; Mo(s) 1.54 -4.07 -0.66"}}, "run_times": ["a search for a fragment's poses with the learned potential PET-MAD (69 atoms): 593 s on 16 vCPUs (Intel Xeon).", "a search for a step's saddles with the learned potential PET-MAD (69 atoms): 548 s on 16 vCPUs (Intel Xeon).", "rev-vdW-DF2 search for a saddle and its ends in our DFT code, with the learned potential PET-MAD choosing the steps, 2 runs (69 atoms): 789 to 1,539 s each on 16 vCPUs (AMD EPYC, Intel Xeon).", "rev-vdW-DF2 relaxation of a slab in our DFT code (66 atoms): 29 s on 16 vCPUs (AMD EPYC).", "rev-vdW-DF2 single point on a slab in our DFT code, with a search for lower electronic states, 3 runs (66 to 69 atoms): 16 to 327 s each on 16 vCPUs (AMD EPYC).", "r²SCAN+rVV10 single point on a slab in our DFT code, with a search for lower electronic states, 2 runs (66 to 69 atoms): 117 to 170 s each on 16 vCPUs (AMD EPYC).", "optB88-vdW single point on a slab in our DFT code, with a search for lower electronic states, 2 runs (66 to 69 atoms): 36 to 80 s each on 16 vCPUs (AMD EPYC, Intel Xeon).", "RPBE single point on a slab in our DFT code, with a search for lower electronic states, 2 runs (66 to 69 atoms): 34 to 127 s each on 16 vCPUs (AMD EPYC, Intel Xeon).", "searches for saddles and their ends with a learned potential, and not DFT (69 atoms): 35 s on one shared H100.", "rev-vdW-DF2 force constants of an adsorbate by finite differences in our DFT code (69 atoms): 239 s on 16 vCPUs (AMD EPYC)."]}